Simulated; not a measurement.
{"formula": "Mn3CrTe8", "space_group": "R-3m", "property": "band gap", "method": {"name": "HSE06, without phonons or spin–orbit coupling", "program": "dft", "known_error": "In our tests HSE06 left no gap in two magnets that are measured to have one of about 1 eV or more."}, "notes": ["The calculation keeps the crystal's symmetry, so it could miss a gap that needs orbitals or charges to order, or atoms to pair.", "The remaining notes are on the crystal's structure and ground state.", "r²SCAN+rVV10 can give a metal moments that are too large, or that the real one lacks, and can choose the wrong order."], "structure": {"cell": {"a": 7.674, "c": 19.061}, "sites": [["Mn", "9d", 0.5, 0, 0.5], ["Cr", "3b", 0, 0, 0.5], ["Te", "6c", 0, 0, 0.2471], ["Te", "18h", 0.1667, 0.8333, 0.0856]], "relaxed_in": "r²SCAN+rVV10", "starting_structure": "a calculated one from the Alexandria database"}, "values": {"band_gap_eV": 0.0}, "ground_state": {"method": "r²SCAN+rVV10", "program": "dft", "energy_above_hull_meV_per_atom": 9, "band_gap_eV": 0.0, "band_gap_with_spin_orbit_eV": 0.0, "magnetic_order": "ferromagnetic"}, "notes_on_the_results": {"notes": ["Neither spin has a gap at the Fermi level in HSE06."]}, "run_times": {"this_property": ["HSE06 single point with band energies (12 atoms, 4×4×4 k-mesh, bands at 7 k-points, spin-polarised): 2.2 min on 16 vCPUs (AMD EPYC).", "HSE06 single point with band energies (12 atoms, 4×4×4 k-mesh, bands at 7 k-points, spin-polarised): 74 s on 32 vCPUs (Intel Xeon).", "PBEsol+U single point, 6 runs (12 atoms, 2×2×2 k-mesh, spin-polarised): 11 to 16 s each on 4 vCPUs (AMD EPYC), summing to 84 s.", "PBEsol+U search for the lowest filling of the orbitals (12 atoms, 2×2×2 k-mesh, spin-polarised, light settings): 2.5 min on 4 vCPUs (AMD EPYC).", "Together these used 90 vCPU-minutes."]}}